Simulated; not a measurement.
{"formula": "Hf2FeCo2IrAl2", "space_group": "P-4m2", "property": "electric field gradients and quadrupole couplings", "method": {"name": "r²SCAN", "program": "dft", "known_error": "These runs use the DFT code's usual PAW data, as the ground state did."}, "notes": ["The gradients are for atoms at rest. Vzz is the tensor's principal value of largest size. A coupling is the size of eQVzz/h, for the isotope's tabulated quadrupole moment Q (Stone, IAEA, INDC(NDS)-0833, 2021). A site's number counts its element's sites in the structure's order.", "Spin–orbit coupling is left out, which can move the gradients at and beside Hf and Ir. In our tests it moved some heavy elements' by next to nothing, and Bi's in Bi₂Se₃ by over half.", "The gradients are those of the magnetic state, whose order, uneven filling of the orbitals or slight distortion can give a site a gradient or an asymmetry that the structure's symmetry forbids. Where it makes a site's atoms differ, the largest is given. An NQR line leaves out the hyperfine field of that order, which would split it.", "The remaining notes are on the crystal's structure and ground state.", "r²SCAN puts the magnetic metals Cr, Fe and Co too low in energy beside many of their compounds, so one that has been made can seem unstable, most of all where that element is among its competing phases.", "r²SCAN can give a metal moments that are too large, or that the real one lacks, and can choose the wrong order."], "caution": "Some of these results are doubtful; see the notes after them.", "structure": {"cell": {"a": 4.299, "c": 6.139}, "sites": [["Hf", "2g", 0, 0.5, 0.2404], ["Fe", "1a", 0, 0, 0], ["Co", "1b", 0.5, 0.5, 0], ["Co", "1d", 0, 0, 0.5], ["Ir", "1c", 0.5, 0.5, 0.5], ["Al", "2g", 0, 0.5, 0.7554]], "relaxed_in": "r²SCAN", "starting_structure": "a calculated one from the Open Quantum Materials Database"}, "values": {"sites": {"Hf": {"Vzz_1e21_V_per_m2": 5.74, "asymmetry": 0.78, "isotope": "177Hf", "quadrupole_coupling_size_MHz": 467, "highest_NQR_line_MHz": 93.7}, "Fe": {"Vzz_1e21_V_per_m2": 0.88, "asymmetry": 0.85}, "Co1": {"Vzz_1e21_V_per_m2": 2.06, "asymmetry": 0.71, "isotope": "59Co", "quadrupole_coupling_size_MHz": 20.9, "highest_NQR_line_MHz": 4.24}, "Co2": {"Vzz_1e21_V_per_m2": -1.5, "asymmetry": 0.89, "isotope": "59Co", "quadrupole_coupling_size_MHz": 15.2, "highest_NQR_line_MHz": 2.99}, "Ir": {"Vzz_1e21_V_per_m2": 4.66, "asymmetry": 0.64, "Vzz_axis": "along c", "isotope": "191Ir", "quadrupole_coupling_size_MHz": 91.9, "highest_NQR_line_MHz": 49.0}, "Al": {"Vzz_1e21_V_per_m2": 0.07, "asymmetry": 0.82, "isotope": "27Al", "quadrupole_coupling_size_MHz": 0.233, "highest_NQR_line_MHz": 0.063}}}, "ground_state": {"method": "r²SCAN", "program": "dft", "energy_above_hull_meV_per_atom": 51, "magnetic_order": "antiferromagnetic", "kind_of_order_is_decided_in_this_method": false}, "notes_on_the_results": {"notes": ["At Ir, a coarser mesh of k-points changes the gradient by 18%.", "By Löwdin's projections in the DFT code, Ir's d orbitals hold 8.07 electrons, and dxy + dx²−y² − (dxz + dyz)/2 − dz² is +0.02, with z along the axis of Vzz. These counts move charge from anions to cations, so they compare only between sites with like neighbours, and to about 0.03 electron. A positive imbalance makes Vzz more positive, but uneven p orbitals, which aren't counted, often outweigh it.", "The gradient at Ir is less sure than the known error says.", "At Hf, Fe, Co1, Co2 and Al, a coarser mesh of k-points may change the gradient by up to a quarter, or by 0.04 × 10²¹ V/m² where it is small.", "Where the asymmetry is near 1, Vzz's sign and axis say little.", "The remaining notes are on the crystal's structure and ground state.", "The magnetic order is undecided, since the lowest states are too close to rank with confidence.", "In its magnetic order, a distortion strains the crystal by up to 0.7%, which is averaged out in the structure that is given."]}, "run_times": {"this_property": ["r²SCAN single point with electric field gradients (16 atoms, 896 k-points, spin-polarised): 3.3 min on 16 vCPUs (Intel Xeon).", "r²SCAN single point with electric field gradients on a coarser k-mesh as a check (16 atoms, 392 k-points, spin-polarised): 91 s on 16 vCPUs (Intel Xeon).", "r²SCAN single point (16 atoms, 384 k-points, spin-polarised): 2.9 min on 16 vCPUs (AMD EPYC).", "Together these used 2.1 vCPU-hours."]}}